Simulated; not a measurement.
{"formula": "NaTl(BF4)2", "space_group": "P-3", "property": "refractive index and optical absorption", "method": {"name": "r²SCAN with spin–orbit coupling, by independent particles, with the shift that would give HSE06's gap without the coupling, and without excitons, local fields or phonons", "program": "dft", "known_error": "In our tests it missed 15 measured gaps of compounds of Tl, Pb or Bi by 0.4 eV on average, mostly too low, and eight refractive indices were 4% too high."}, "notes": ["Each transition is smeared by 0.1 eV, which limits how well an onset is placed.", "In our tests on five halides of Tl or Pb, HSE06's gap with the coupling was 0.4 to 1.0 eV narrower than the measured one.", "The remaining notes are on the crystal's structure and ground state.", "Without spin–orbit coupling, the gap in r²SCAN of a halide of Tl or Pb is typically about 10% too narrow.", "With spin–orbit coupling a gap in r²SCAN is usually too narrow, so it needn't be nearer the real one than the gap without."], "structure": {"cell": {"a": 5.101, "c": 7.927}, "sites": [["Na", "1a", 0, 0, 0], ["Tl", "1b", 0, 0, 0.5], ["B", "2d", "1/3", "2/3", 0.2411], ["F", "2d", "1/3", "2/3", 0.4189], ["F", "6g", 0.1089, 0.3824, 0.1839]], "relaxed_in": "r²SCAN", "starting_structure": "a calculated one from the Alexandria database"}, "values": {"refractive_index_at_long_wavelengths": 1.43, "electronic_permittivity": 2.05, "refractive_index_at_589_nm": 1.44, "refractive_index_at_589_nm_by_polarisation": {"across c": 1.44, "along c": 1.45}, "birefringence_at_long_wavelengths": 0.002, "birefringence_at_589_nm": 0.002, "abbe_number": 54, "onset_of_direct_absorption_at_1_per_μm_eV": 7.1, "onset_above_band_gap_eV": 0.07, "onset_of_direct_absorption_at_10_per_μm_eV": 7.1, "direct_absorption_at_589_nm_per_μm": 0, "efficiency_of_an_ideal_solar_cell_0.5_μm_thick_by_direct_absorption_percent": 0.0}, "ground_state": {"method": "r²SCAN", "program": "dft", "energy_above_hull_meV_per_atom": 7, "magnetic_order": "none"}, "notes_on_the_results": {"notes": ["Every transition is moved up by 0.71 eV, which without the coupling would make the least direct gap 7.61 eV, as in HSE06. The coupling narrows r²SCAN's least direct gap by 0.51 eV, to 6.39 eV, which the shift makes 7.10 eV. It narrows r²SCAN's band gap by 0.41 eV, and the same change turns the 7.44 eV in HSE06 into 7.03 eV.", "Up to 14 eV, the mean ε₂, smoothed by 0.1 eV, has 7 peaks, of which the lowest in energy and the most prominent are 3.1 at 7.2 eV, 3.7 at 8.6 eV, 2.7 at 9.3 eV and 1.3 at 10.6 eV.", "Without the coupling, by the same functional and shift, absorption would reach 1 per μm at 7.61 eV, which is 0.17 eV above its band gap of 7.44 eV; the index at 589 nm would be 1.44; the Abbe number would be 58.4; a film's efficiency would be 0.0%."]}, "run_times": {"this_property": ["r²SCAN single point, 2 runs (12 atoms): 8 s (75 k-points) and 15 s (288 k-points) on 4 vCPUs (Intel Xeon).", "HSE06 single point with band energies (12 atoms, 36 k-points, bands at 3 k-points): 15 s on 16 vCPUs (Intel Xeon).", "r²SCAN+SOC single point with band energies (12 atoms, 75 k-points, with a search for the band edges over many further k-points): 8 s on 16 vCPUs (Intel Xeon).", "r²SCAN+SOC single point with independent-particle optics (12 atoms, 196 k-points, 5,292-point k-mesh for the optics, 172 bands): 9.3 min on 16 vCPUs (Intel Xeon).", "r²SCAN single point with independent-particle optics (12 atoms, 196 k-points, 5,292-point k-mesh for the optics, 86 bands): 68 s on 16 vCPUs (Intel Xeon).", "r²SCAN single point with independent-particle optics (12 atoms, 150 k-points, 75-point k-mesh for the optics, 86 bands, k·p interpolation between the k-points): 53 s on 4 vCPUs (Intel Xeon).", "Together these used 3.0 vCPU-hours."]}}